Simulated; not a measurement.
{"formula": "LiVCoGa", "space_group": "F-43m", "property": "orbital make-up of the electronic states", "method": {"name": "r²SCAN, with Löwdin's projections of the states", "program": "our DFT code", "known_error": "In our tests on 61 crystals, our DFT code and VASP agreed within 0.05 eV on a centre and 1 point on a share nine times in ten, but another choice of orbitals often changes a share by 10 to 60% of itself, and typically moves a centre by 0.1 eV, or by 0.3 for an early metal's d and 0.7 for a metal's p."}, "notes": ["Our DFT code projects the states on free atoms' orbitals, made orthogonal by Löwdin's method, and our own script averages over energy, so counts and shares are approximate.", "A shell's centre is the mean energy of the middle 80% of its filled states, over all its element's atoms, and its marks are the means around their 10% and 90% points. Its count includes its share of the bonds, so a formally empty shell has one too.", "Energies are from the valence-band top, and states are counted down to −12 eV, or −17 for V 3d, Ga 4s and Ga 4p. A shell may have gaps between its marks, so its centre is a mean and needn't be a level. Weight in a distant band can pull a mark far out, and the centre too.", "The shares of the highest filled and the lowest empty state are means over any states that are degenerate with them. Those within 0.3 eV can differ, since a flatter band nearby can outweigh that state.", "The rest of the states lies in shells that aren't named, such as most elements' outer s, or in no orbital, as between the atoms. Most metals' empty p shells aren't projected on, so their neighbours' counts and shares take in part of that weight.", "The remaining notes are on the crystal's structure and ground state.", "r²SCAN puts the magnetic metals Cr, Fe and Co too low in energy beside many of their compounds, so one that has been made can seem unstable, most of all where that element is among its competing phases.", "In an intermetallic compound, boride, carbide or silicide of a transition metal, the gap in r²SCAN can be too wide as well as too narrow."], "values": {"filled_shells": {"V 3d": {"electrons_per_atom": 4.0, "centre_eV": -1.56, "lower_mark_eV": -3.7, "upper_mark_eV": -0.5}, "Co 3d": {"electrons_per_atom": 7.9, "centre_eV": -1.8, "lower_mark_eV": -3.1, "upper_mark_eV": -0.7}, "Ga 4s": {"electrons_per_atom": 1.2, "centre_eV": -7.07, "lower_mark_eV": -8.4, "upper_mark_eV": -3.8}, "Ga 4p": {"electrons_per_atom": 2.9, "centre_eV": -2.7, "lower_mark_eV": -4.7, "upper_mark_eV": -0.6}}, "shares_within_0.3_eV_of_the_valence_band_top_percent": {"Co 3d": 42, "V 3d": 33, "Ga 4p": 20, "the rest": 5}, "shares_within_0.3_eV_of_the_conduction_band_bottom_percent": {"V 3d": 75, "Co 3d": 15, "Ga 4p": 7, "the rest": 2}, "shares_of_the_highest_filled_state_percent": {"Ga 4p": 44, "Co 3d": 40, "V 3d": 10, "the rest": 6}, "shares_of_the_lowest_empty_state_percent": {"V 3d": 99, "the rest": 1}}, "structure": {"cell": {"a": 5.696}, "sites": [["Li", "4a", 0, 0, 0], ["V", "4c", 0.25, 0.25, 0.25], ["Co", "4b", 0.5, 0.5, 0.5], ["Ga", "4d", 0.75, 0.75, 0.75]], "relaxed_in": "r²SCAN", "starting_structure": "a calculated one from the Alexandria database"}, "ground_state": {"method": "r²SCAN", "program": "our DFT code", "energy_above_hull_meV_per_atom": 66, "magnetic_order": "none"}, "run_times": {"this_property": ["Our DFT code, r²SCAN single point with density of states (4 atoms, 9×9×9 k-mesh, 17×17×17 k-mesh for the density of states): 23 s on 4 vCPUs (Intel Xeon)."]}}